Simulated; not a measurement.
{"formula": "TcBr4", "space_group": "P2/c", "property": "refractive index and optical absorption", "method": {"name": "r²SCAN+rVV10 by independent particles, moved to HSE06's gap, without excitons, local fields, phonons or spin–orbit coupling", "program": "dft", "known_error": "We have no test on magnets, and in our tests on 54 other crystals with direct gaps over 1.2 eV, it missed the refractive index measured below the gap by 3% on average."}, "notes": ["In a magnet one shift for all transitions is crude, and those within an ion's own shell, which colour many such crystals, are missing. Local fields would lower the index and the absorption most for light polarised perpendicular to its chains.", "The onsets share the error of HSE06's gap. In our one test on a magnet of a 4d or 5d metal HSE06's gap was about 2 eV wider than the measured one, and in 44 magnetic insulators of 3d metals it missed by 0.7 eV on average.", "The remaining notes are on the crystal's structure and ground state.", "Without a U, the gap in r²SCAN+rVV10 of a compound with moments on an open d shell can be several times too narrow.", "r²SCAN+rVV10 can choose the wrong magnetic order, or give one to a crystal that really has none."], "structure": {"cell": {"a": 6.429, "b": 7.433, "c": 6.347, "beta": 108.59}, "sites": [["Tc", "2e", 0, 0.1417, 0.25], ["Br", "4g", 0.2331, 0.1176, 0.9959], ["Br", "4g", 0.2478, 0.3614, 0.4744]], "relaxed_in": "r²SCAN+rVV10", "starting_structure": "a calculated one from the Open Quantum Materials Database"}, "values": {"refractive_index_at_long_wavelengths": 2.41, "electronic_permittivity": 5.79, "refractive_index_at_589_nm": 2.75, "refractive_index_at_589_nm_by_polarisation": {"at 25° from a": 2.63, "along b": 2.8, "at 43° from c": 2.8}, "birefringence_at_long_wavelengths": 0.112, "birefringence_at_589_nm": 0.168, "abbe_number": null, "onset_of_direct_absorption_at_1_per_μm_eV": 2.27, "onset_above_band_gap_eV": 0.05, "onset_of_direct_absorption_at_10_per_μm_eV": 2.5, "direct_absorption_at_589_nm_per_μm": 0, "efficiency_of_an_ideal_solar_cell_0.5_μm_thick_by_direct_absorption_percent": 15.2}, "ground_state": {"method": "r²SCAN+rVV10", "program": "dft", "energy_above_hull_meV_per_atom": 0, "magnetic_order": "antiferromagnetic"}, "notes_on_the_results": {"notes": ["Every transition is moved up by 0.89 eV, which makes the least direct gap 2.26 eV, as in HSE06. The band gap in HSE06 is 2.22 eV, and without phonons nothing is absorbed between the two.", "The transition across r²SCAN+rVV10's least direct gap is weak: its Kane energy 2|p|²/m is 0.07 eV, as a mean over polarisations. That is summed over the 2 transitions within about 0.03 eV of the lowest. The first transition at that point whose mean Kane energy is 1 eV or more lies 1.83 eV higher.", "Some polarisation reaches 1 per μm at 2.26 eV, and at 2.43 eV all of them do, a spread of 0.17 eV. The first polarisation lies nearly perpendicular to the ab plane and the last along b, 90° apart. In between, the strongest absorption falls back to 1.1 per μm, at 2.40 eV.", "Up to 9 eV, the mean ε₂, smoothed by 0.1 eV, has peaks of 5.9 at 3.3 eV, 5.4 at 4.1 eV and 5.7 at 5.5 eV.", "The mean index rises by 0.4621 from 656 to 486 nm, for an Abbe number of 3.8, which doesn't count, since the crystal absorbs at or near those wavelengths.", "Sunlight (AM1.5G) offers 10.3 mA/cm² above the band gap of 2.22 eV, of which a film 500 nm thick on a mirror, with no reflection at its front, absorbs 8.6. With only the radiative loss of a perfect absorber with that gap, a film's efficiency would be 15.2%."]}, "run_times": {"this_property": ["HSE06 single point with band energies (20 atoms, 18 k-points, bands at 6 k-points, spin-polarised): 44 s on 32 vCPUs (Intel Xeon).", "r²SCAN+rVV10 single point with independent-particle optics (20 atoms, 64 k-points, 32-point k-mesh for the optics, 208 bands, k·p interpolation between the k-points, spin-polarised): 73 s on 16 vCPUs (Intel Xeon).", "r²SCAN+rVV10 single point with independent-particle optics (20 atoms, 64 k-points, 1 k-point for the optics, 52 empty bands, spin-polarised): 68 s on 16 vCPUs (Intel Xeon).", "Together these used 61 vCPU-minutes."]}}